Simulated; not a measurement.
{"formula": "Ag2CdGeTe3Se", "space_group": "Cm", "property": "point defect", "of": {"defect": "In on Cd's site"}, "method": {"name": "HSE06 supercell at one k-point, with the atoms held where r²SCAN+rVV10 left them after a search in PBEsol, and corrected for its size", "program": "VASP 6.6.1, with our DFT code for the band gap and the permittivities, and pydefect 0.10.1 for the correction", "known_error": "Twenty donors' levels were 0.13 eV from measured ones on average, but the eight deeper than 0.1 eV were 0.3 off and the worst 1.2."}, "notes": ["Charges from +1 to −1 were calculated, in a supercell of 48 atoms whose images lie 11.6 Å apart. There, at one mean-value k-point, away from Γ, VASP relaxed eleven defect structures with PBEsol, and then, with r²SCAN+rVV10, the best at each charge that the defect held. A relaxation stops, often at its first step in the second functional, once it is predicted to gain under 4 meV more in the first or 8 meV in the second, and that gain is counted. One that runs out of steps may have up to 50 meV left. The size correction (after Kumagai and Oba) uses a static permittivity of 11.3 to 12.0 by axis, from our DFT code's perturbation theory with r²SCAN. That functional gives this crystal a direct gap of only 0.30 eV, so the permittivity is a rough one, from a coarse k-mesh that avoids the points of high symmetry.", "Only the nearest neighbours are listed, so longer bonds may be left out.", "A shallow level's depth isn't the hybrid's own, since the model takes its mass and permittivity from the study in r²SCAN.", "The remaining notes are on the crystal's structure and ground state.", "The ground state's two gaps alone don't show whether spin–orbit coupling has inverted the bands.", "r²SCAN+rVV10 puts Cu's and Ag's filled d levels too high, so such a compound's gap is typically 0.6 to 1.1 eV too narrow, and can close.", "With spin–orbit coupling a gap in r²SCAN+rVV10 is usually too narrow, unless the bands are inverted, so it needn't be nearer the real one than the gap without."], "values": {"host_band_gap_eV": 0.64, "stable_charges": [1, 0], "transition_levels": [{"charges": "+1/0", "above_valence_band_eV": 0.63, "below_conduction_band_eV": 0.01, "kind": "shallow donor"}]}, "structure": {"cell": {"a": 8.714, "b": 8.848, "c": 7.561, "beta": 124.39}, "sites": [["Ag", "4b", 0, 0.2339, 0], ["Cd", "2a", 0.5094, 0, 0.4776], ["Ge", "2a", 0.0196, 0, 0.4802], ["Te", "2a", 0.6554, 0, 0.2217], ["Te", "4b", 0.1229, 0.234, 0.7317], ["Se", "2a", 0.1312, 0, 0.2537]], "relaxed_in": "r²SCAN+rVV10", "starting_structure": "a calculated one from the Open Quantum Materials Database"}, "ground_state": {"method": "r²SCAN+rVV10", "program": "our DFT code", "energy_above_hull_meV_per_atom": 27, "magnetic_order": "none"}, "notes_on_the_results": {"notes": ["VASP then ran HSE06 on two of the defect's structures and on the perfect cell, with the atoms held. Those are the states that were stable in r²SCAN or might become so, and the hybrid hasn't tested any other charge. The valence-band top is the perfect cell's highest level, moved by r²SCAN's step from its k-point to the true top, and the gap of 0.6 eV is HSE06's by our DFT code. These values leave out spin–orbit coupling, which narrows the ground state's gap by 0.11 eV.", "As the Fermi level rises through the gap, the defect's charge goes from +1 to 0. (+1/0) is shallow: no deeper state of its electron was found, and a hydrogen-like model with a calculated band mass of 0.11 free-electron masses binds it by roughly 0.011 eV. No negative state was found to be stable in the gap.", "Counting from the valence-band top, the study from r²SCAN+rVV10's energies, in the same gap, has (+1/0) shallow, about 0.011 eV from the conduction-band bottom by a hydrogen-like model.", "At a charge of +1, it has 1 Se at 2.68 Å and 3 Te at 2.82 to 2.85 Å, where Cd had 1 Se at 2.72 Å and 3 Te at 2.84 Å.", "At a charge of −1 the extra electrons spread widely from each of the search's usual starting structures that settled in PBEsol, whose conduction band lies too low. So four distorted starting structures were relaxed again at a k-point where that band lies 0.16 eV higher. The lowest structure that kept those electrons localised was relaxed in r²SCAN+rVV10 at the usual k-point, and kept them there too."]}, "run_times": {"this_property": ["Our DFT code, r²SCAN single point, 2 runs (8 atoms): 9 s (36 k-points) and 26 s (180 k-points) on 4 vCPUs (AMD EPYC).", "Our DFT code, r²SCAN single point with band energies (8 atoms, 100 k-points, bands at 147 k-points): 17 s on 16 vCPUs (AMD EPYC).", "Our DFT code, r²SCAN single point with band energies, 3 runs (8 atoms): from 18 s (75 k-points, bands at 4 k-points) to 22 s (100 k-points, bands at 30 k-points) on 4 vCPUs (AMD EPYC), summing to 59 s.", "Our DFT code, HSE06 single point with band energies, 2 runs (8 atoms, 75 k-points): 2.5 min (bands at 3 k-points) and 5.2 min (bands at 5 k-points) on 16 vCPUs (AMD EPYC).", "Our DFT code, HSE06 single point (8 atoms, 75 k-points): 2.1 min on 16 vCPUs (AMD EPYC).", "Our DFT code, r²SCAN DFPT permittivity and Born charges with their ground state (8 atoms, 32 k-points): 3.3 min on 16 vCPUs (AMD EPYC).", "Our DFT code, r²SCAN DFPT Γ-point phonons with their ground state (8 atoms, 32 k-points): 12 min on 16 vCPUs (AMD EPYC).", "pydefect, finite-size charge corrections, 12 runs: 2 to 3 s each on 4 vCPUs, summing to 28 s.", "Its runs, timed or not, include those on the perfect crystal, and the semilocal search for the defect's structures."]}}